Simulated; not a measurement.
{"formula": "LiTlThS3", "space_group": "Cmcm", "property": "spin–orbit splittings at the band edges", "method": {"name": "r²SCAN with spin–orbit coupling", "program": "dft", "known_error": "In our tests on 11 semiconductors with no atom heavier than tellurium, r²SCAN's split-off energies were typically 5% under the measured ones (in Carrier and Wei, arXiv:cond-mat/0403409), while its gaps are usually too narrow, and its spin splittings have had only one test against measurement (Sakano et al., arXiv:1205.3005)."}, "notes": ["The bands, and so the gap, were made self-consistent with spin–orbit coupling, with no atom moved.", "The crystal has an inversion, which with time reversal keeps every level twofold, so no band's spins are split.", "The ground state's gap with the coupling is from another run, whose band edges were sought in another way.", "Coordinates of k are in the reciprocal axes of the conventional cell.", "The remaining notes are on the crystal's structure and ground state.", "The gap in r²SCAN+rVV10 is typically 20 to 30% too narrow, by our tests."], "values": {"r²SCAN_gap_without_the_coupling_eV": 2.78, "r²SCAN_gap_with_the_coupling_eV": 2.67, "valence_top_at": "Γ", "conduction_bottom_at": "near k = (0.4, 0.84, 0.34)", "valence_spin_splitting_meV": 0, "valence_spin_splitting_coefficient_α_eV_Å": 0, "conduction_spin_splitting_meV": 0, "conduction_spin_splitting_coefficient_α_eV_Å": 0}, "structure": {"cell": {"a": 4.18, "b": 13.298, "c": 10.841}, "sites": [["Li", "4c", 0, 0.4547, 0.25], ["Tl", "4c", 0, 0.7369, 0.25], ["Th", "4a", 0, 0, 0], ["S", "4c", 0, 0.0542, 0.25], ["S", "8f", 0, 0.3699, 0.0552]], "relaxed_in": "r²SCAN+rVV10", "starting_structure": "a calculated one from the Open Quantum Materials Database"}, "ground_state": {"method": "r²SCAN+rVV10", "program": "dft", "energy_above_hull_meV_per_atom": 45, "magnetic_order": "none"}, "notes_on_the_results": {"notes": ["Without the coupling, neither edge is a threefold level that lies clear of the other bands, so no split-off energy is given."]}, "run_times": {"this_property": ["r²SCAN single point, 2 runs (12 atoms): 15 s (48 k-points) and 25 s (144 k-points) on 4 vCPUs (Intel Xeon).", "r²SCAN single point with band energies, 3 runs (12 atoms, 48 k-points): from 26 s (bands at 8 k-points) to 33 s (bands at 52 k-points) on 4 vCPUs (Intel Xeon), summing to 91 s.", "r²SCAN+SOC single point with band energies (12 atoms, 48 k-points, with a search for the band edges over many further k-points): 13 s on 16 vCPUs (Intel Xeon).", "Together these used 12 vCPU-minutes."]}}